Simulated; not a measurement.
{"formula": "HfFeRuGe", "space_group": "F-43m", "property": "lattice thermal conductivity", "of": {"temperature_K": 600}, "method": {"name": "the phonons' Boltzmann equation with three-phonon, four-phonon and isotope scattering, and wave-like tunnelling between branches, on forces from r²SCAN", "program": "The DFT code, phono3py 4.13 and FourPhonon 1.3, with our own scripts for the force constants", "known_error": "In our test of r²SCAN near 300 K on 44 crystals that are bonded in three dimensions, it lay typically 13% above single crystals' measured values and 50% above polycrystals', and one in ten was off by a factor of 2."}, "notes": ["Fe and Ru are ordered here on sites with like surroundings, over which a real sample may mix them at random. The conductivity is the ordered model's. Scattering by disorder is left out, so the disordered alloy's may be several times lower, above all where it mixes unlike masses.", "The conductivity is a mean over directions, for the perfect lattice as it is at 0 K, whether or not that survives to this temperature.", "The force constants were fitted to the forces in 84 randomly displaced supercells, with Born charges found by perturbation theory with r²SCAN.", "The strongest bonds set the cubic forces' share, which says little of a loosely held atom.", "The carriers' medians are weighted by the heat that each mode carries, and that of the free path needn't be the product of the other two. These medians follow whichever modes still carry the heat, so more scattering can raise them.", "Branches are counted from the lowest at each wavevector.", "The phonons' mesh has 3,375 wavevectors, and a listed mode's share of the heat is that of all its equivalent wavevectors together. The modes nearest Γ also stand for the longer waves that the mesh misses, so their shares, and those of the lowest frequencies, depend on the mesh.", "Tunnelling between branches is in the conductivity, and is left out of the shares of the heat and of the medians.", "The grains' walls are taken to scatter every phonon.", "Wavevectors q are in the reciprocal axes of the conventional cell.", "The values leave out spin–orbit coupling.", "The remaining notes are on the crystal's structure and ground state.", "r²SCAN puts the magnetic metals Cr, Fe and Co too low in energy beside many of their compounds, so one that has been made can seem unstable, most of all where that element is among its competing phases.", "In an intermetallic compound, boride, carbide or silicide of a transition metal, the gap in r²SCAN can be too wide as well as too narrow."], "values": {"conductivity_W_per_m_K": 6.9, "isotopically_pure_conductivity_W_per_m_K": 7.3, "conductivity_in_100_nm_grains_W_per_m_K": 5.4, "frequency_below_which_heat_is_carried_in_100_nm_grains_cm-1": {"50%": 101, "90%": 208}, "percent_of_heat_by_the_lowest_three_branches_in_100_nm_grains": 74, "lattice_thermal_diffusivity_mm2_per_s": 2.4, "isochoric_heat_capacity_MJ_per_m3_K": 2.88, "heat_carriers": {"median_free_path_nm": 17, "median_speed_km_per_s": 2.7, "median_lifetime_ps": 5.9, "percent_of_heat_capacity_that_carries_half_the_heat": 2.7}, "frequency_below_which_heat_is_carried_cm-1": {"50%": 92, "90%": 201}, "percent_of_heat_by_frequency_cm-1": {"0 to 25": 6, "25 to 50": 14, "50 to 75": 15, "75 to 100": 20, "100 to 125": 14, "125 to 150": 8, "150 to 175": 4, "175 to 200": 8, "200 to 225": 6, "over 225": 5}, "percent_of_heat_by_branch": {"1": 23, "2": 22, "3": 34, "4": 1, "5": 5, "6": 5, "7 to 12": 11}, "modes_that_carry_the_most_heat": [{"branch": 3, "at": "q = (1/15, 1/15, 1/15)", "equivalent_wavevectors": 8, "frequency_cm-1": 34, "speed_km_per_s": 5.4, "lifetime_ps": 25, "percent_of_heat": 3.3}, {"branch": 3, "at": "q = (2/15, 0, 0)", "equivalent_wavevectors": 6, "frequency_cm-1": 41, "speed_km_per_s": 5.5, "lifetime_ps": 27, "percent_of_heat": 2.6}, {"branch": 3, "at": "q = (1/5, 1/15, 1/15)", "equivalent_wavevectors": 24, "frequency_cm-1": 66, "speed_km_per_s": 5.2, "lifetime_ps": 9.2, "percent_of_heat": 2.5}, {"branch": 3, "at": "q = (2/15, 2/15, 0)", "equivalent_wavevectors": 12, "frequency_cm-1": 56, "speed_km_per_s": 5.3, "lifetime_ps": 17, "percent_of_heat": 2.5}, {"branch": 2, "at": "q = (1/15, 1/15, 1/15)", "equivalent_wavevectors": 8, "frequency_cm-1": 19, "speed_km_per_s": 3.0, "lifetime_ps": 53, "percent_of_heat": 2.2}, {"branch": 1, "at": "q = (1/15, 1/15, 1/15)", "equivalent_wavevectors": 8, "frequency_cm-1": 19, "speed_km_per_s": 3.0, "lifetime_ps": 53, "percent_of_heat": 2.2}, {"branch": 3, "at": "q = (1/5, 1/5, 1/15)", "equivalent_wavevectors": 24, "frequency_cm-1": 85, "speed_km_per_s": 5.0, "lifetime_ps": 8.9, "percent_of_heat": 1.9}, {"branch": 3, "at": "q = (4/15, 2/15, 0)", "equivalent_wavevectors": 24, "frequency_cm-1": 87, "speed_km_per_s": 4.9, "lifetime_ps": 8.4, "percent_of_heat": 1.8}], "heat_capacity_weighted_anharmonic_linewidth_percent_of_frequency": 1.0, "cubic_forces_at_classical_thermal_displacements_percent_of_harmonic": 14, "four_phonon_percent_of_heat_carrying_phonons_scattering": 10, "tunnelling_percent_of_conductivity": 2}, "structure": {"cell": {"a": 6.094}, "sites": [["Hf", "4a", 0, 0, 0], ["Fe", "4c", 0.25, 0.25, 0.25], ["Ru", "4d", 0.75, 0.75, 0.75], ["Ge", "4b", 0.5, 0.5, 0.5]], "relaxed_in": "r²SCAN", "starting_structure": "a calculated one from the Open Quantum Materials Database"}, "ground_state": {"method": "r²SCAN", "program": "dft", "energy_above_hull_meV_per_atom": 227, "magnetic_order": "none"}, "notes_on_the_results": {"notes": ["The conductivity would be 14% higher without four-phonon scattering, and 2% lower in the relaxation-time approximation.", "Our own correction for the longest sound waves, which phono3py's mesh samples poorly, gives 6% of the conductivity.", "By the fitted force constants, the lowest optical mode at Γ is 182 cm⁻¹, with 77% of its kinetic energy on Ge and 22% on Hf; and the lowest mode of the waves that double the cell, at L, is 105 cm⁻¹, moving the atoms mostly across the wavevector, with 65% of its kinetic energy on Hf and 25% on Ru. A mode can be low because its atoms are heavy, so these shares needn't show which atom is held most loosely.", "A separate calculation of its harmonic spectrum, by frozen waves, found no imaginary mode at its own wavevectors."]}, "run_times": {"this_property": ["Drawing of randomly displaced supercells: 1 s on 4 vCPUs (AMD EPYC).", "r²SCAN single point, 80 runs: from 10 s (20 atoms, 4×4×4 k-mesh) to 2.0 min (32 atoms, 90 k-points) on 16 vCPUs, summing to 39 min.", "r²SCAN single point, 8 runs (16 atoms): from 29 s (4×4×4 k-mesh) to 67 s (72 k-points) on 4 vCPUs (Intel Xeon), summing to 6.7 min.", "r²SCAN DFPT permittivity and Born charges with their ground state (4 atoms, 9×9×9 k-mesh, 14×14×14 k-mesh for the density and further k-points of its own for the field's response): 58 s on 4 vCPUs (Intel Xeon).", "phono3py and FourPhonon, phonon Boltzmann transport with three-phonon scattering and randomly sampled four-phonon processes, after a fit of force constants to given forces (4 atoms, 3,375 three-phonon q-points): 1.7 min on 16 vCPUs (AMD EPYC).", "Together these used 11 vCPU-hours."]}}